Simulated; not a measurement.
{"material": "amorphous Sc₀.₆Mg₀.₄O₁.₃ on InGaSb₂", "family": "amorphous insulators on silicon, germanium and other cubic channels", "design": {"channel": "InGaSb2", "host": "Sc", "guest": "Mg", "share": 0.4, "nitrogen": 0}, "what": "one periodic stack of amorphous Sc₀.₆Mg₀.₄O₁.₃ and InGaSb₂(001), with two interfaces", "formula": "Ga24In24Mg32Sc48O116Sb40", "method": "A stack is periodic, with two abrupt interfaces on InGaSb₂(001), and has no native oxide, interlayer, hydrogen or fixed charge. Both of the channel's faces end in Ga and In. The insulator has just enough extra anions to take the electrons of the faces' cut bonds. The channel is an unstrained, ordered cell of eight atoms, and not a random alloy. The insulator was melted and quenched between the faces by the learned potential PET-MAD, with every mass set to 25 u, under restraints that keep the channel whole, its back bonds free of anions, the anions apart and the film unpolarised. Then r²SCAN relaxed it for up to about eight steps at one k-point, with the channel's inner planes held, and lined up the two sides by the potentials at their atoms. The insulator's edges are medians over 6 cells of the glass alone, which PET-MAD quenched and r²SCAN relaxed. They are from PBE0 with 1/ε∞ of exact exchange, in one snapshot of PET-MAD's zero-point and 300 K vibrations. The channel's edges are HSE06's at r²SCAN's lattice, with the valence edge raised as spin–orbit coupling raises r²SCAN's. The code is our DFT code, but for the channel's lattice and spin–orbit shift and the glass's ε∞, which are VASP's.", "check_against_measurements": {"summary": "This method failed its check, against internal photoemission from one group on 12 channels and photoemission from seven groups on silicon. Between channels, a change in the insulator's conduction edge over the channel's valence edge was 0.68 eV off (root mean square), where 0.5 was allowed and predicting no change gives 0.70. A change of insulator was 0.69 eV off for electrons, against 0.64, and 0.87 for holes, against 0.92. Without silica, both were about twice as far off as predicting no change. Against internal photoemission, the conduction edges of insulators other than silica lay 0.5 eV too low on silicon, on average, and 0.5 eV too high on germanium. Barriers for holes were 0.7 eV too high on average, and Al₂O₃'s and HfO₂'s on silicon 0.9 to 2.3 eV too high. Nine of the alloy channels weren't compared, SiGe among them. The channel's gap, which the barrier for electrons subtracts, is unchecked, as are the density, the permittivity and the bonds.", "properties": {}}, "caveats": ["The potential feels no long-range field, and it sets where the ions near the interface end up, and so the interface's dipole. Melting eight pairs again in r²SCAN moved their mean barriers by up to 0.7 eV, and the standard errors leave that out.", "A stack has a gap if r²SCAN gives it over 0.3 eV at its one k-point. The others are averaged in, and the mean is unsound if they are the majority.", "By our own rule, a cell is partly crystallised if its cations' strongest Bragg peak is over half a perfect crystal's. Glassy ones have 0.15 to 0.4 of it, and some lie between.", "The hybrid's gaps of these glasses can miss those of real films by about 2 eV either way. Silica's is 9.9 eV against a measured 8.9 (Afanas'ev and Stesmans, 2000)."], "caution": "Some of these results are doubtful; see the notes after them.", "this_stack": {"electron_barrier_ev": 3.128, "hole_barrier_ev": 2.805, "r2scan_gap_at_one_k_point_ev": 0.98}, "mean_of_all_stacks": {"electron_barrier_ev": 3.097, "hole_barrier_ev": 2.835, "percent_with_a_gap": 100.0}, "partly_crystallised": false, "strongest_bragg_peak_of_the_cations": 0.188, "mean_atom_of_the_channel_faces": {"bonds_to_insulator_anions": 2.062, "bonds_to_insulator_cations": 0.375, "bonds_along_the_face": 0.0, "share_with_under_four_bonds": 0.0}, "largest_force_left_ev_angstrom": 0.204, "quench_ps": 13.8, "structure_from_learned_potential": {"lattice_angstrom": [[12.697, 0.0, 0.0], [0.0, 12.697, 0.0], [0.0, 0.0, 33.727]], "sites_fractional": [["Ga", 0.0241, 0.043, 0.4768], ["In", 0.2507, 0.2375, 0.4865], ["Ga", 0.0084, 0.5129, 0.4801], ["In", 0.3302, 0.7899, 0.4688], ["Ga", 0.477, 0.0184, 0.4675], ["In", 0.7016, 0.1866, 0.477], ["Ga", 0.5697, 0.5296, 0.4648], ["In", 0.7493, 0.738, 0.4629], ["Sb", 0.1185, 0.371, 0.4339], ["Sb", 0.3722, 0.1455, 0.4217], ["Sb", 0.1256, 0.8726, 0.4328], ["Sb", 0.4121, 0.6265, 0.4214], ["Sb", 0.6291, 0.3587, 0.4258], ["Sb", 0.8834, 0.128, 0.4265], ["Sb", 0.6115, 0.8821, 0.4253], ["Sb", 0.9019, 0.6247, 0.4226], ["Ga", 0.0021, 0.2573, 0.3797], ["In", 0.2456, 0.9977, 0.379], ["Ga", 0.0124, 0.7568, 0.378], ["In", 0.248, 0.498, 0.3812], ["Ga", 0.5025, 0.2549, 0.3757], ["In", 0.7536, 0.0006, 0.3777], ["Ga", 0.5077, 0.7576, 0.3738], ["In", 0.7574, 0.5003, 0.3782], ["Sb", 0.1164, 0.125, 0.3294], ["Sb", 0.3836, 0.375, 0.3294], ["Sb", 0.1164, 0.625, 0.3294], ["Sb", 0.3836, 0.875, 0.3294], ["Sb", 0.6164, 0.125, 0.3294], ["Sb", 0.8836, 0.375, 0.3294], ["Sb", 0.6164, 0.625, 0.3294], ["Sb", 0.8836, 0.875, 0.3294], ["Ga", 0.0, 0.0, 0.2824], ["In", 0.25, 0.25, 0.2824], ["Ga", 0.0, 0.5, 0.2824], ["In", 0.25, 0.75, 0.2824], ["Ga", 0.5, 0.0, 0.2824], ["In", 0.75, 0.25, 0.2824], ["Ga", 0.5, 0.5, 0.2824], ["In", 0.75, 0.75, 0.2824], ["Sb", 0.1164, 0.375, 0.2353], ["Sb", 0.3836, 0.125, 0.2353], ["Sb", 0.1164, 0.875, 0.2353], ["Sb", 0.3836, 0.625, 0.2353], ["Sb", 0.6164, 0.375, 0.2353], ["Sb", 0.8836, 0.125, 0.2353], ["Sb", 0.6164, 0.875, 0.2353], ["Sb", 0.8836, 0.625, 0.2353], ["Ga", 0.0, 0.25, 0.1882], ["In", 0.25, 0.0, 0.1882], ["Ga", 0.0, 0.75, 0.1882], ["In", 0.25, 0.5, 0.1882], ["Ga", 0.5, 0.25, 0.1882], ["In", 0.75, 0.0, 0.1882], ["Ga", 0.5, 0.75, 0.1882], ["In", 0.75, 0.5, 0.1882], ["Sb", 0.1164, 0.125, 0.1412], ["Sb", 0.3836, 0.375, 0.1412], ["Sb", 0.1164, 0.625, 0.1412], ["Sb", 0.3836, 0.875, 0.1412], ["Sb", 0.6164, 0.125, 0.1412], ["Sb", 0.8836, 0.375, 0.1412], ["Sb", 0.6164, 0.625, 0.1412], ["Sb", 0.8836, 0.875, 0.1412], ["Ga", 0.9993, 0.9992, 0.0974], ["In", 0.2514, 0.2504, 0.0906], ["Ga", 0.9994, 0.4988, 0.0938], ["In", 0.2511, 0.7527, 0.0939], ["Ga", 0.5018, 0.9941, 0.0913], ["In", 0.7463, 0.2576, 0.0936], ["Ga", 0.5092, 0.4922, 0.094], ["In", 0.7424, 0.7595, 0.0907], ["Sb", 0.1057, 0.3731, 0.0432], ["Sb", 0.3834, 0.1146, 0.0437], ["Sb", 0.1101, 0.8785, 0.0502], ["Sb", 0.393, 0.6225, 0.0481], ["Sb", 0.6344, 0.3914, 0.0423], ["Sb", 0.8714, 0.111, 0.0522], ["Sb", 0.6131, 0.8774, 0.0363], ["Sb", 0.8798, 0.6236, 0.047], ["Ga", 0.9976, 0.2058, 0.0045], ["In", 0.2165, 0.0091, 0.9972], ["Ga", 0.0065, 0.7403, 0.0046], ["In", 0.2166, 0.5455, 0.0084], ["Ga", 0.5342, 0.2298, 0.0086], ["In", 0.7378, 0.0331, 0.9908], ["Ga", 0.5195, 0.7085, 0.9943], ["In", 0.7629, 0.5375, 0.9838], ["O", 0.7576, 0.9701, 0.5543], ["O", 0.1867, 0.2216, 0.6063], ["O", 0.8793, 0.6271, 0.585], ["O", 0.3887, 0.8989, 0.6791], ["Mg", 0.2497, 0.0804, 0.6161], ["O", 0.9377, 0.609, 0.6595], ["Sc", 0.3, 0.4953, 0.8081], ["Sc", 0.6311, 0.1293, 0.6974], ["Mg", 0.3836, 0.3502, 0.9259], ["Sc", 0.6962, 0.8563, 0.6888], ["O", 0.7895, 0.1767, 0.7046], ["O", 0.6891, 0.8482, 0.9023], ["O", 0.3087, 0.4495, 0.7494], ["Mg", 0.4122, 0.4952, 0.6385], ["O", 0.4954, 0.3178, 0.5627], ["Sc", 0.928, 0.5784, 0.8832], ["Sc", 0.1325, 0.2313, 0.9353], ["Mg", 0.9249, 0.1073, 0.9127], ["Sc", 0.9086, 0.7333, 0.8082], ["O", 0.0786, 0.1338, 0.8988], ["O", 0.7452, 0.5208, 0.7095], ["O", 0.6156, 0.8602, 0.7448], ["O", 0.279, 0.357, 0.5287], ["O", 0.2465, 0.0991, 0.6775], ["Sc", 0.7675, 0.6005, 0.5423], ["O", 0.0851, 0.4054, 0.7816], ["Sc", 0.2027, 0.1347, 0.8606], ["Sc", 0.0408, 0.2777, 0.6178], ["O", 0.621, 0.9976, 0.8314], ["O", 0.4411, 0.9767, 0.9073], ["O", 0.4021, 0.0039, 0.7589], ["O", 0.2079, 0.8718, 0.546], ["Mg", 0.1893, 0.7046, 0.5338], ["O", 0.6875, 0.5959, 0.4864], ["Sc", 0.8189, 0.2122, 0.6457], ["O", 0.3225, 0.4959, 0.9295], ["Sc", 0.3778, 0.7536, 0.6524], ["O", 0.9202, 0.4258, 0.8613], ["Mg", 0.0793, 0.389, 0.8403], ["Sc", 0.8793, 0.8829, 0.5423], ["O", 0.0105, 0.6986, 0.7371], ["Mg", 0.5889, 0.9689, 0.8896], ["O", 0.4436, 0.532, 0.5833], ["Sc", 0.5377, 0.566, 0.8259], ["Mg", 0.8439, 0.3464, 0.5474], ["O", 0.9962, 0.8563, 0.7878], ["O", 0.5866, 0.6673, 0.8694], ["O", 0.911, 0.249, 0.587], ["Sc", 0.8742, 0.6123, 0.7157], ["Mg", 0.4951, 0.1467, 0.5561], ["O", 0.1899, 0.5046, 0.8528], ["Sc", 0.714, 0.5021, 0.7691], ["O", 0.9734, 0.4843, 0.7247], ["Sc", 0.8784, 0.8746, 0.9111], ["O", 0.9696, 0.7992, 0.9556], ["O", 0.454, 0.7523, 0.6024], ["O", 0.3804, 0.2952, 0.6971], ["O", 0.6462, 0.6498, 0.9722], ["O", 0.9899, 0.1718, 0.6563], ["O", 0.4764, 0.1225, 0.6828], ["Sc", 0.2241, 0.9338, 0.6773], ["Sc", 0.0204, 0.5689, 0.5661], ["O", 0.2116, 0.6243, 0.7762], ["Sc", 0.4818, 0.2653, 0.6474], ["O", 0.0818, 0.0732, 0.8184], ["Mg", 0.0953, 0.1612, 0.7025], ["Mg", 0.061, 0.5579, 0.7694], ["Sc", 0.3098, 0.8913, 0.9044], ["O", 0.6512, 0.1714, 0.9814], ["O", 0.1639, 0.8368, 0.7173], ["O", 0.4807, 0.2843, 0.9628], ["O", 0.2108, 0.2062, 0.7427], ["Sc", 0.1242, 0.8456, 0.5955], ["O", 0.6481, 0.2296, 0.6482], ["Mg", 0.1244, 0.7762, 0.7673], ["O", 0.5997, 0.6348, 0.7766], ["O", 0.3774, 0.9377, 0.4972], ["Sc", 0.9396, 0.863, 0.7253], ["O", 0.0087, 0.4474, 0.6117], ["Sc", 0.433, 0.1393, 0.8988], ["Sc", 0.9735, 0.9999, 0.6456], ["O", 0.567, 0.7413, 0.6778], ["O", 0.201, 0.8035, 0.8163], ["O", 0.1263, 0.3401, 0.6801], ["O", 0.2855, 0.2146, 0.9143], ["O", 0.4421, 0.2211, 0.7726], ["Sc", 0.4564, 0.3646, 0.7449], ["Mg", 0.9447, 0.3574, 0.7564], ["O", 0.228, 0.9751, 0.8675], ["Sc", 0.5182, 0.6352, 0.7194], ["Sc", 0.712, 0.9704, 0.7796], ["O", 0.766, 0.8233, 0.8038], ["Sc", 0.0514, 0.4821, 0.6735], ["O", 0.0698, 0.6142, 0.9056], ["O", 0.1281, 0.6675, 0.9843], ["O", 0.9773, 0.8323, 0.6669], ["O", 0.0822, 0.3746, 0.9151], ["O", 0.7737, 0.2204, 0.5282], ["Mg", 0.9307, 0.0927, 0.8329], ["Sc", 0.4625, 0.8798, 0.7318], ["O", 0.8371, 0.0014, 0.9435], ["Sc", 0.6166, 0.2597, 0.9264], ["O", 0.9484, 0.0143, 0.5216], ["O", 0.1092, 0.6879, 0.5834], ["O", 0.9186, 0.4774, 0.5233], ["O", 0.1265, 0.9829, 0.6287], ["O", 0.6219, 0.0887, 0.7569], ["Sc", 0.1185, 0.7653, 0.9322], ["Mg", 0.708, 0.1283, 0.8524], ["O", 0.6706, 0.4779, 0.8276], ["O", 0.405, 0.7355, 0.7467], ["O", 0.7394, 0.8192, 0.6301], ["O", 0.933, 0.9731, 0.8718], ["O", 0.2575, 0.7291, 0.8987], ["Mg", 0.6057, 0.7216, 0.9231], ["O", 0.8197, 0.6214, 0.7771], ["O", 0.127, 0.1486, 0.9881], ["O", 0.9484, 0.2354, 0.9538], ["Sc", 0.7594, 0.3551, 0.842], ["Sc", 0.7028, 0.7647, 0.8529], ["O", 0.5732, 0.081, 0.503], ["O", 0.3802, 0.6207, 0.8345], ["O", 0.804, 0.757, 0.7142], ["Mg", 0.8874, 0.7525, 0.626], ["O", 0.6452, 0.2474, 0.8238], ["O", 0.8162, 0.7496, 0.5195], ["O", 0.7384, 0.3424, 0.9055], ["Sc", 0.0954, 0.7256, 0.6813], ["Mg", 0.6142, 0.9495, 0.5368], ["O", 0.0957, 0.5935, 0.5124], ["O", 0.7502, 0.4491, 0.5756], ["Sc", 0.6679, 0.3925, 0.6855], ["O", 0.6073, 0.1205, 0.8998], ["Mg", 0.6115, 0.7328, 0.6194], ["Sc", 0.8903, 0.0985, 0.7364], ["O", 0.408, 0.1593, 0.6112], ["O", 0.462, 0.7246, 0.9438], ["O", 0.8516, 0.1896, 0.8689], ["Mg", 0.7078, 0.975, 0.6117], ["Sc", 0.4716, 0.0167, 0.6355], ["O", 0.344, 0.9574, 0.6032], ["O", 0.6375, 0.6253, 0.5768], ["O", 0.3888, 0.6075, 0.679], ["Sc", 0.3542, 0.1485, 0.7254], ["O", 0.3475, 0.3617, 0.6249], ["Mg", 0.2819, 0.5858, 0.7227], ["O", 0.6269, 0.9864, 0.6645], ["O", 0.6118, 0.2919, 0.7258], ["O", 0.4908, 0.3001, 0.8891], ["Sc", 0.4944, 0.0831, 0.7966], ["Mg", 0.3787, 0.6358, 0.9057], ["O", 0.8004, 0.3603, 0.7803], ["Mg", 0.8506, 0.1104, 0.559], ["Mg", 0.2506, 0.0133, 0.5207], ["Mg", 0.4028, 0.4389, 0.5375], ["O", 0.1491, 0.102, 0.4929], ["O", 0.534, 0.8177, 0.5362], ["O", 0.846, 0.7134, 0.8681], ["Sc", 0.1722, 0.4969, 0.9108], ["O", 0.0613, 0.8029, 0.878], ["O", 0.1603, 0.5819, 0.688], ["Sc", 0.3197, 0.27, 0.5762], ["O", 0.2129, 0.8988, 0.9507], ["O", 0.5007, 0.5261, 0.5116], ["O", 0.8651, 0.5086, 0.9351], ["Sc", 0.0932, 0.9217, 0.8393], ["O", 0.1707, 0.267, 0.834], ["O", 0.4049, 0.1385, 0.8433], ["Mg", 0.114, 0.1983, 0.7867], ["O", 0.9628, 0.8658, 0.5914], ["O", 0.8174, 0.3728, 0.6564], ["O", 0.014, 0.6234, 0.8241], ["O", 0.8179, 0.0925, 0.7921], ["Mg", 0.7092, 0.737, 0.7612], ["O", 0.335, 0.1423, 0.5355], ["O", 0.8073, 0.9551, 0.7275], ["Mg", 0.257, 0.2804, 0.6597], ["Mg", 0.187, 0.3583, 0.7383], ["Mg", 0.7027, 0.2302, 0.7688], ["Sc", 0.3888, 0.8579, 0.559], ["Sc", 0.8949, 0.3547, 0.9159], ["Sc", 0.4952, 0.6587, 0.5483], ["Sc", 0.8529, 0.494, 0.623], ["O", 0.9956, 0.213, 0.7485], ["Mg", 0.3253, 0.7265, 0.7961], ["O", 0.5611, 0.0184, 0.5856], ["Sc", 0.1483, 0.6804, 0.8515], ["O", 0.8359, 0.0615, 0.621], ["O", 0.4487, 0.4288, 0.8091], ["O", 0.5578, 0.4248, 0.6419], ["O", 0.3425, 0.7155, 0.5271], ["O", 0.0053, 0.0126, 0.7069], ["Mg", 0.489, 0.2888, 0.8311], ["O", 0.5473, 0.4836, 0.7256], ["O", 0.2189, 0.7897, 0.6448], ["Sc", 0.5852, 0.4444, 0.5836]]}, "structure_after_r2scan": {"lattice_angstrom": [[12.697, 0.0, 0.0], [0.0, 12.697, 0.0], [0.0, 0.0, 33.727]], "sites_fractional": [["Ga", 0.0054, 0.0441, 0.4764], ["In", 0.2326, 0.2361, 0.4855], ["Ga", 0.992, 0.5156, 0.4787], ["In", 0.3118, 0.7901, 0.4675], ["Ga", 0.4616, 0.0164, 0.4661], ["In", 0.6825, 0.1865, 0.4758], ["Ga", 0.5518, 0.5296, 0.4646], ["In", 0.7344, 0.7382, 0.4617], ["Sb", 0.1066, 0.3731, 0.4336], ["Sb", 0.3623, 0.1485, 0.4211], ["Sb", 0.1151, 0.8718, 0.4321], ["Sb", 0.4018, 0.6305, 0.4209], ["Sb", 0.6163, 0.3594, 0.4257], ["Sb", 0.8707, 0.1338, 0.4264], ["Sb", 0.6016, 0.8837, 0.4246], ["Sb", 0.8907, 0.6288, 0.4216], ["Ga", 0.9982, 0.2558, 0.3793], ["In", 0.2418, 0.9952, 0.3791], ["Ga", 0.0084, 0.7549, 0.377], ["In", 0.2441, 0.4953, 0.3817], ["Ga", 0.4978, 0.2511, 0.3751], ["In", 0.7508, 0.999, 0.3778], ["Ga", 0.5046, 0.7553, 0.3733], ["In", 0.7523, 0.4954, 0.3788], ["Sb", 0.1164, 0.125, 0.3294], ["Sb", 0.3836, 0.375, 0.3294], ["Sb", 0.1164, 0.625, 0.3294], ["Sb", 0.3836, 0.875, 0.3294], ["Sb", 0.6164, 0.125, 0.3294], ["Sb", 0.8836, 0.375, 0.3294], ["Sb", 0.6164, 0.625, 0.3294], ["Sb", 0.8836, 0.875, 0.3294], ["Ga", 0.0, 0.0, 0.2824], ["In", 0.25, 0.25, 0.2824], ["Ga", 0.0, 0.5, 0.2824], ["In", 0.25, 0.75, 0.2824], ["Ga", 0.5, 0.0, 0.2824], ["In", 0.75, 0.25, 0.2824], ["Ga", 0.5, 0.5, 0.2824], ["In", 0.75, 0.75, 0.2824], ["Sb", 0.1164, 0.375, 0.2353], ["Sb", 0.3836, 0.125, 0.2353], ["Sb", 0.1164, 0.875, 0.2353], ["Sb", 0.3836, 0.625, 0.2353], ["Sb", 0.6164, 0.375, 0.2353], ["Sb", 0.8836, 0.125, 0.2353], ["Sb", 0.6164, 0.875, 0.2353], ["Sb", 0.8836, 0.625, 0.2353], ["Ga", 0.0, 0.25, 0.1882], ["In", 0.25, 0.0, 0.1882], ["Ga", 0.0, 0.75, 0.1882], ["In", 0.25, 0.5, 0.1882], ["Ga", 0.5, 0.25, 0.1882], ["In", 0.75, 0.0, 0.1882], ["Ga", 0.5, 0.75, 0.1882], ["In", 0.75, 0.5, 0.1882], ["Sb", 0.1164, 0.125, 0.1412], ["Sb", 0.3836, 0.375, 0.1412], ["Sb", 0.1164, 0.625, 0.1412], ["Sb", 0.3836, 0.875, 0.1412], ["Sb", 0.6164, 0.125, 0.1412], ["Sb", 0.8836, 0.375, 0.1412], ["Sb", 0.6164, 0.625, 0.1412], ["Sb", 0.8836, 0.875, 0.1412], ["Ga", 0.9992, 0.9981, 0.0968], ["In", 0.2521, 0.2486, 0.0903], ["Ga", 0.0014, 0.4957, 0.094], ["In", 0.254, 0.7497, 0.094], ["Ga", 0.5005, 0.9929, 0.0911], ["In", 0.7479, 0.2557, 0.0932], ["Ga", 0.5079, 0.4919, 0.0937], ["In", 0.7456, 0.7567, 0.0911], ["Sb", 0.1041, 0.3689, 0.0426], ["Sb", 0.3775, 0.1076, 0.043], ["Sb", 0.1097, 0.8726, 0.0507], ["Sb", 0.3904, 0.618, 0.0478], ["Sb", 0.6295, 0.385, 0.0413], ["Sb", 0.8668, 0.1049, 0.051], ["Sb", 0.6171, 0.8762, 0.0369], ["Sb", 0.8779, 0.6155, 0.0477], ["Ga", 0.9901, 0.2059, 0.0042], ["In", 0.2056, 0.0072, 0.9966], ["Ga", 0.0079, 0.7295, 0.0066], ["In", 0.222, 0.5309, 0.0056], ["Ga", 0.5292, 0.2201, 0.008], ["In", 0.7371, 0.0269, 0.9875], ["Ga", 0.5254, 0.7092, 0.9978], ["In", 0.7532, 0.5335, 0.9855], ["O", 0.7366, 0.9717, 0.5541], ["O", 0.1645, 0.2232, 0.606], ["O", 0.8596, 0.6268, 0.583], ["O", 0.3623, 0.8999, 0.6771], ["Mg", 0.2237, 0.0807, 0.6161], ["O", 0.9042, 0.6036, 0.6585], ["Sc", 0.2815, 0.4963, 0.8058], ["Sc", 0.6084, 0.1159, 0.6965], ["Mg", 0.3652, 0.3472, 0.9302], ["Sc", 0.6714, 0.8497, 0.6878], ["O", 0.7621, 0.1794, 0.7068], ["O", 0.6525, 0.8524, 0.9071], ["O", 0.2848, 0.4513, 0.7474], ["Mg", 0.4005, 0.4931, 0.6394], ["O", 0.4701, 0.3157, 0.559], ["Sc", 0.9042, 0.5827, 0.8829], ["Sc", 0.1141, 0.2309, 0.9341], ["Mg", 0.9106, 0.1062, 0.9105], ["Sc", 0.8822, 0.7337, 0.8082], ["O", 0.0636, 0.133, 0.8971], ["O", 0.7118, 0.5214, 0.7119], ["O", 0.5903, 0.8553, 0.7438], ["O", 0.2548, 0.3571, 0.528], ["O", 0.2219, 0.0961, 0.6771], ["Sc", 0.746, 0.6026, 0.541], ["O", 0.0629, 0.4055, 0.7818], ["Sc", 0.1871, 0.1368, 0.8586], ["Sc", 0.0172, 0.2768, 0.6177], ["O", 0.6069, 0.9818, 0.8334], ["O", 0.4146, 0.9826, 0.9071], ["O", 0.3798, 0.0032, 0.758], ["O", 0.1863, 0.8716, 0.544], ["Mg", 0.1694, 0.7068, 0.5326], ["O", 0.6696, 0.5979, 0.4846], ["Sc", 0.7927, 0.2143, 0.6473], ["O", 0.2904, 0.4939, 0.9423], ["Sc", 0.35, 0.7555, 0.6495], ["O", 0.8994, 0.4288, 0.8618], ["Mg", 0.061, 0.3906, 0.8412], ["Sc", 0.8583, 0.8846, 0.5418], ["O", 0.9825, 0.6976, 0.7362], ["Mg", 0.5632, 0.9712, 0.8931], ["O", 0.4218, 0.5326, 0.5822], ["Sc", 0.5187, 0.5683, 0.8241], ["Mg", 0.8263, 0.3462, 0.5447], ["O", 0.9719, 0.8544, 0.7878], ["O", 0.5801, 0.6782, 0.8638], ["O", 0.8886, 0.2494, 0.5862], ["Sc", 0.8461, 0.6089, 0.715], ["Mg", 0.4716, 0.1448, 0.5541], ["O", 0.1755, 0.5087, 0.854], ["Sc", 0.701, 0.4927, 0.7717], ["O", 0.9464, 0.482, 0.7246], ["Sc", 0.8917, 0.8643, 0.9084], ["O", 0.9641, 0.792, 0.959], ["O", 0.4311, 0.755, 0.5999], ["O", 0.3575, 0.2914, 0.6959], ["O", 0.6394, 0.6437, 0.9709], ["O", 0.9642, 0.1724, 0.6567], ["O", 0.4541, 0.1192, 0.6822], ["Sc", 0.1975, 0.9331, 0.6771], ["Sc", 0.0009, 0.5683, 0.5645], ["O", 0.1833, 0.6253, 0.7732], ["Sc", 0.4593, 0.2627, 0.6465], ["O", 0.0646, 0.0748, 0.8167], ["Mg", 0.0711, 0.1603, 0.7023], ["Mg", 0.0351, 0.5577, 0.7689], ["Sc", 0.289, 0.8929, 0.9011], ["O", 0.6427, 0.1622, 0.979], ["O", 0.1392, 0.8351, 0.7175], ["O", 0.4671, 0.2739, 0.9634], ["O", 0.187, 0.2085, 0.7414], ["Sc", 0.102, 0.8477, 0.5939], ["O", 0.6243, 0.2238, 0.6509], ["Mg", 0.0974, 0.7725, 0.7673], ["O", 0.5746, 0.6169, 0.771], ["O", 0.3592, 0.938, 0.4951], ["Sc", 0.9119, 0.8602, 0.7249], ["O", 0.9853, 0.4464, 0.6107], ["Sc", 0.4134, 0.1449, 0.899], ["Sc", 0.9475, 0.9983, 0.6451], ["O", 0.5433, 0.7397, 0.6751], ["O", 0.1767, 0.8, 0.8166], ["O", 0.1007, 0.3414, 0.6793], ["O", 0.268, 0.2197, 0.9146], ["O", 0.4183, 0.2185, 0.7698], ["Sc", 0.4339, 0.3662, 0.7433], ["Mg", 0.925, 0.3548, 0.757], ["O", 0.2082, 0.9761, 0.8648], ["Sc", 0.4922, 0.6325, 0.7154], ["Sc", 0.6879, 0.9656, 0.7778], ["O", 0.7443, 0.8208, 0.801], ["Sc", 0.0221, 0.4817, 0.6725], ["O", 0.0473, 0.6148, 0.9051], ["O", 0.1298, 0.6575, 0.9832], ["O", 0.9503, 0.8295, 0.6667], ["O", 0.062, 0.3737, 0.9115], ["O", 0.7548, 0.2196, 0.5267], ["Mg", 0.9117, 0.0927, 0.8302], ["Sc", 0.4382, 0.8798, 0.7295], ["O", 0.8357, 0.9935, 0.9407], ["Sc", 0.6008, 0.2585, 0.9261], ["O", 0.9285, 0.0149, 0.5208], ["O", 0.0866, 0.6899, 0.5818], ["O", 0.9037, 0.4761, 0.5213], ["O", 0.1006, 0.9838, 0.628], ["O", 0.5978, 0.0876, 0.7568], ["Sc", 0.1085, 0.7638, 0.935], ["Mg", 0.6894, 0.12, 0.851], ["O", 0.6472, 0.4698, 0.828], ["O", 0.38, 0.7363, 0.7424], ["O", 0.7166, 0.8172, 0.629], ["O", 0.9216, 0.9719, 0.8678], ["O", 0.2424, 0.7234, 0.9002], ["Mg", 0.5887, 0.7135, 0.9213], ["O", 0.7993, 0.6165, 0.7779], ["O", 0.1162, 0.1445, 0.9862], ["O", 0.9376, 0.2359, 0.9535], ["Sc", 0.7407, 0.348, 0.8433], ["Sc", 0.6791, 0.7953, 0.8543], ["O", 0.5559, 0.0799, 0.502], ["O", 0.3644, 0.6208, 0.824], ["O", 0.7772, 0.7533, 0.715], ["Mg", 0.8637, 0.7508, 0.6245], ["O", 0.6252, 0.241, 0.8238], ["O", 0.7974, 0.752, 0.5184], ["O", 0.7234, 0.3412, 0.9063], ["Sc", 0.0708, 0.7268, 0.681], ["Mg", 0.595, 0.9479, 0.5355], ["O", 0.078, 0.5961, 0.511], ["O", 0.7297, 0.45, 0.5711], ["Sc", 0.6378, 0.3981, 0.6851], ["O", 0.5852, 0.1225, 0.898], ["Mg", 0.5877, 0.7336, 0.6172], ["Sc", 0.8661, 0.0964, 0.7358], ["O", 0.3863, 0.1581, 0.6099], ["O", 0.4537, 0.721, 0.9497], ["O", 0.8318, 0.1861, 0.8669], ["Mg", 0.6842, 0.9732, 0.6111], ["Sc", 0.4448, 0.0146, 0.6342], ["O", 0.3178, 0.9579, 0.601], ["O", 0.6165, 0.6271, 0.5751], ["O", 0.3568, 0.6139, 0.6747], ["Sc", 0.3303, 0.1477, 0.7242], ["O", 0.3292, 0.3612, 0.6241], ["Mg", 0.2558, 0.5866, 0.7197], ["O", 0.5997, 0.9799, 0.6635], ["O", 0.5933, 0.3151, 0.7322], ["O", 0.4717, 0.3076, 0.8902], ["Sc", 0.469, 0.0868, 0.7952], ["Mg", 0.3437, 0.6393, 0.9285], ["O", 0.7863, 0.355, 0.783], ["Mg", 0.828, 0.1116, 0.5591], ["Mg", 0.2315, 0.0126, 0.5193], ["Mg", 0.3774, 0.4412, 0.5362], ["O", 0.131, 0.1012, 0.4912], ["O", 0.5145, 0.8166, 0.5335], ["O", 0.827, 0.7301, 0.87], ["Sc", 0.1473, 0.498, 0.9116], ["O", 0.0439, 0.8094, 0.8822], ["O", 0.1306, 0.5816, 0.6865], ["Sc", 0.2991, 0.2702, 0.5753], ["O", 0.1993, 0.8989, 0.9494], ["O", 0.4875, 0.52, 0.5123], ["O", 0.8504, 0.509, 0.9355], ["Sc", 0.0707, 0.9245, 0.8386], ["O", 0.1526, 0.2694, 0.8332], ["O", 0.3848, 0.1446, 0.8432], ["Mg", 0.0932, 0.2016, 0.7861], ["O", 0.9396, 0.8679, 0.5913], ["O", 0.7898, 0.3754, 0.6551], ["O", 0.9919, 0.627, 0.8255], ["O", 0.7956, 0.0848, 0.7912], ["Mg", 0.6813, 0.7279, 0.7616], ["O", 0.3146, 0.1425, 0.5337], ["O", 0.7795, 0.9551, 0.7246], ["Mg", 0.2336, 0.2861, 0.6587], ["Mg", 0.1635, 0.3602, 0.7373], ["Mg", 0.6825, 0.2301, 0.7679], ["Sc", 0.3708, 0.8599, 0.5571], ["Sc", 0.8804, 0.3582, 0.9165], ["Sc", 0.473, 0.6585, 0.5471], ["Sc", 0.8289, 0.4909, 0.6196], ["O", 0.9722, 0.2099, 0.7489], ["Mg", 0.299, 0.7265, 0.7915], ["O", 0.535, 0.0125, 0.584], ["Sc", 0.1279, 0.6796, 0.8525], ["O", 0.8094, 0.0632, 0.6218], ["O", 0.4296, 0.4273, 0.8059], ["O", 0.5423, 0.4153, 0.6353], ["O", 0.3226, 0.7159, 0.525], ["O", 0.9801, 0.0098, 0.7063], ["Mg", 0.4734, 0.2938, 0.832], ["O", 0.4956, 0.4806, 0.7074], ["O", 0.1908, 0.7919, 0.6438], ["Sc", 0.5628, 0.4425, 0.578]]}, "definitions": "The barrier for holes is the channel's valence edge less the insulator's, and that for electrons is the insulator's conduction edge less the channel's. By our own rule, the glass's valence edge passes over one filled level for every 20 anions, which in oxides usually puts it 0.2 to 0.7 eV under the highest, and with nitrogen can put it further. Its conduction edge passes over up to as many empty levels that are spread over fewer than ten atoms.", "notes_on_the_results": {"caveats": ["The channel has next to no gap in this calculation, and any that the real one has would lower the barrier for electrons."]}, "run_times": ["r²SCAN and HSE06 on the channel's crystal in our DFT code (8 atoms): 296 s on 16 vCPUs (Intel Xeon).", "melt, quench and vibrations of the glass with PET-MAD, 6 runs (115 atoms): 2,374 to 2,617 s each on 4 vCPUs (AMD EPYC).", "r²SCAN relaxation of the glass in our DFT code, 6 runs (115 atoms): 91 to 563 s each on 16 vCPUs (AMD EPYC, Intel Xeon).", "levels of the glass in our DFT code, once with HSE06 and twice with dielectric-dependent PBE0, 6 runs (115 atoms): 310 to 725 s each on 16 vCPUs (AMD EPYC, Intel Xeon).", "melt and quench of the insulator on the channel with PET-MAD, 10 runs (284 atoms): 1,223 to 1,966 s each on 16 vCPUs (AMD EPYC).", "r²SCAN relaxation of the stack in our DFT code, 10 runs (284 atoms): 447 to 1,170 s each on 16 vCPUs (AMD EPYC, Intel Xeon)."]}